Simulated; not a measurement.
{"formula": "Sr2Si5N8", "space_group": "Pmn2_1", "property": "lattice thermal conductivity", "of": {"temperature_K": 600}, "method": {"name": "the phonons' Boltzmann equation with three-phonon, four-phonon and isotope scattering, and wave-like tunnelling between branches, on forces from r²SCAN", "program": "The DFT code, phono3py 4.13 and FourPhonon 1.3, with our own scripts for the force constants", "known_error": "In our test of r²SCAN near 300 K on 7 crystals with such strongly damped phonons, it was typically a factor of 1.4 from the measured value, and mostly too low."}, "notes": ["The crystal is taken as perfectly ordered, and any mixing of its elements on one kind of site, as in a solid solution, would usually lower the conductivity, and greatly if their masses differ widely.", "The conductivity is a mean over directions, for the perfect lattice as it is at 0 K, whether or not that survives to this temperature.", "The force constants were fitted to the forces in 70 randomly displaced supercells, with Born charges found by perturbation theory with r²SCAN.", "The strongest bonds set the cubic forces' share, which says little of a loosely held atom.", "The carriers' medians are weighted by the heat that each mode carries, and that of the free path needn't be the product of the other two. These medians follow whichever modes still carry the heat, so more scattering can raise them.", "Branches are counted from the lowest at each wavevector.", "The phonons' mesh has 175 wavevectors, and a listed mode's share of the heat is that of all its equivalent wavevectors together. The modes nearest Γ also stand for the longer waves that the mesh misses, so their shares, and those of the lowest frequencies, depend on the mesh. The four-phonon rates are sampled at random, so the lifetime and share of a mode that is scattered mostly that way can be far off.", "Tunnelling between branches is in the conductivity, and is left out of the shares of the heat and of the medians.", "The grains' walls are taken to scatter every phonon. The values by axis within one grain have the bulk crystal's tunnelling.", "An element's sites are numbered in the order in which the structure lists them.", "Wavevectors q are in the reciprocal axes of the conventional cell.", "The remaining notes are on the crystal's structure and ground state.", "The gap in r²SCAN is typically 20 to 30% too narrow, by our tests."], "caution": "Some of these results are doubtful; see the notes after them.", "values": {"conductivity_W_per_m_K": 2.7, "conductivity_by_axis_W_per_m_K": {"a": 3.0, "b": 2.2, "c": 3.0}, "isotopically_pure_conductivity_W_per_m_K": 2.8, "conductivity_in_100_nm_grains_W_per_m_K": 2.5, "conductivity_by_axis_within_one_100_nm_grain_W_per_m_K": {"a": 2.9, "b": 2.1, "c": 2.6}, "frequency_below_which_heat_is_carried_in_100_nm_grains_cm-1": {"50%": 339, "90%": 700}, "percent_of_heat_by_the_lowest_three_branches_in_100_nm_grains": 15, "lattice_thermal_diffusivity_mm2_per_s": 0.94, "isochoric_heat_capacity_MJ_per_m3_K": 2.91, "heat_carriers": {"median_free_path_nm": 1.7, "median_speed_km_per_s": 2.6, "median_lifetime_ps": 0.71, "percent_of_heat_capacity_that_carries_half_the_heat": 6.3}, "frequency_below_which_heat_is_carried_cm-1": {"50%": 303, "90%": 685}, "percent_of_heat_by_frequency_cm-1": {"0 to 100": 30, "100 to 200": 6, "200 to 300": 12, "300 to 400": 13, "400 to 500": 12, "500 to 600": 8, "600 to 700": 8, "700 to 800": 2, "800 to 900": 4, "over 900": 3}, "percent_of_heat_by_branch": {"1": 3, "2": 15, "3": 2, "4": 9, "5": 1, "6": 0, "7 to 90": 69}, "modes_that_carry_the_most_heat": [{"branch": 4, "at": "q = (0, 0, 1/5)", "equivalent_wavevectors": 2, "frequency_cm-1": 60, "speed_km_per_s": 7.0, "lifetime_ps": 12, "percent_of_heat": 6.7}, {"branch": 2, "at": "q = (0, 0, 1/5)", "equivalent_wavevectors": 2, "frequency_cm-1": 38, "speed_km_per_s": 5.0, "lifetime_ps": 16, "percent_of_heat": 4.3}, {"branch": 2, "at": "q = (0, 1/5, 1/5)", "equivalent_wavevectors": 4, "frequency_cm-1": 53, "speed_km_per_s": 3.7, "lifetime_ps": 11, "percent_of_heat": 4.0}, {"branch": 2, "at": "q = (1/7, 0, 0)", "equivalent_wavevectors": 2, "frequency_cm-1": 40, "speed_km_per_s": 4.1, "lifetime_ps": 12, "percent_of_heat": 2.9}, {"branch": 2, "at": "q = (0, 1/5, 0)", "equivalent_wavevectors": 2, "frequency_cm-1": 48, "speed_km_per_s": 3.8, "lifetime_ps": 8.8, "percent_of_heat": 2.2}, {"branch": 4, "at": "q = (1/7, 0, 0)", "equivalent_wavevectors": 2, "frequency_cm-1": 71, "speed_km_per_s": 6.5, "lifetime_ps": 2.4, "percent_of_heat": 1.4}, {"branch": 1, "at": "q = (0, 0, 1/5)", "equivalent_wavevectors": 2, "frequency_cm-1": 36, "speed_km_per_s": 4.3, "lifetime_ps": 6.8, "percent_of_heat": 1.4}, {"branch": 2, "at": "q = (1/7, 0, 1/5)", "equivalent_wavevectors": 4, "frequency_cm-1": 56, "speed_km_per_s": 4.0, "lifetime_ps": 2.5, "percent_of_heat": 0.9}], "heat_capacity_weighted_anharmonic_linewidth_percent_of_frequency": 4.7, "that_linewidth_without_four_phonon_scattering_percent": 3.0, "cubic_forces_at_classical_thermal_displacements_percent_of_harmonic": 17, "four_phonon_percent_of_heat_carrying_phonons_scattering": 18, "tunnelling_percent_of_conductivity": 37}, "structure": {"cell": {"a": 5.707, "b": 6.834, "c": 9.331}, "sites": [["Sr", "2a", 0, 0.117, 0], ["Sr", "2a", 0, 0.1285, 0.3682], ["Si", "2a", 0, 0.5801, 0.9071], ["Si", "2a", 0, 0.5982, 0.4663], ["Si", "2a", 0, 0.9453, 0.6907], ["Si", "4b", 0.2482, 0.6672, 0.1854], ["N", "2a", 0, 0.414, 0.5951], ["N", "2a", 0, 0.5746, 0.0965], ["N", "2a", 0, 0.8093, 0.8462], ["N", "2a", 0, 0.8255, 0.5299], ["N", "4b", 0.2473, 0.0872, 0.6964], ["N", "4b", 0.2494, 0.5559, 0.3573]], "relaxed_in": "r²SCAN", "starting_structure": "a calculated one from the Materials Project"}, "ground_state": {"method": "r²SCAN", "program": "dft", "energy_above_hull_meV_per_atom": 0, "magnetic_order": "none"}, "notes_on_the_results": {"notes": ["The conductivity would be 19% higher without four-phonon scattering, and unchanged in the relaxation-time approximation.", "Our own correction for the longest sound waves, which phono3py's mesh samples poorly, gives 5% of the conductivity.", "Tunnelling isn't calculated again for the mean values without four-phonon scattering, with one isotope of each element and in grains, but is held at 1.0 W/(m K).", "By the fitted force constants, the lowest optical mode at Γ is 51 cm⁻¹, with 57% of its kinetic energy on Sr (47% on Sr1 and 10% on Sr2) and 40% on N (16% on N5 and 11% on N4); and the lowest mode of the waves that double the cell, at q = (0, 1/2, 0), is 41 cm⁻¹, moving the atoms mostly along c, with 70% of its kinetic energy on Sr (41% on Sr2 and 29% on Sr1) and 24% on N (13% on N5).", "At 600 K its phonons are strongly damped. Heat then also shifts their frequencies, which is left out, and can change the value by a third or more.", "A separate calculation of its harmonic spectrum, by frozen waves, found no imaginary mode at its own wavevectors."]}, "run_times": {"this_property": ["Drawing of randomly displaced supercells: 3 s on 4 vCPUs (Intel Xeon).", "r²SCAN single point, 74 runs: from 9 s (90 atoms, 4 k-points) to 38 s (150 atoms, 6 k-points) on 16 vCPUs (AMD EPYC), summing to 23 min.", "r²SCAN DFPT permittivity and Born charges with their ground state (30 atoms, 36 k-points, further k-points of its own for the field's response): 32 s on 16 vCPUs (AMD EPYC).", "phono3py and FourPhonon, phonon Boltzmann transport with three-phonon scattering and randomly sampled four-phonon processes, after a fit of force constants to given forces (30 atoms, 175 three-phonon q-points): 7.5 min on 16 vCPUs (AMD EPYC).", "Together these used 8.2 vCPU-hours."]}}